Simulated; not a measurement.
{"material": "amorphous In₀.₆Ta₀.₄O₁.₉ on GaP", "family": "amorphous insulators on silicon, germanium and other cubic channels", "design": {"channel": "GaP", "host": "In", "guest": "Ta", "share": 0.4, "nitrogen": 0}, "what": "one periodic stack of amorphous In₀.₆Ta₀.₄O₁.₉ and GaP(001), with two interfaces", "formula": "Ga48In25Ta17O92P40", "method": "A stack is periodic, with two abrupt interfaces on GaP(001), and has no native oxide, interlayer, hydrogen or fixed charge. Both of the channel's faces end in Ga. The insulator has just enough extra anions to take the electrons of the faces' cut bonds. The insulator was melted and quenched between the faces by the learned potential PET-MAD, with every mass set to 25 u, under restraints that keep the channel whole, its back bonds free of anions, the anions apart and the film unpolarised. Then r²SCAN relaxed it for up to about eight steps at one k-point, with the channel's inner planes held, and lined up the two sides by the potentials at their atoms. The insulator's edges are medians over 6 cells of the glass alone, which PET-MAD quenched and r²SCAN relaxed. They are from PBE0 with 1/ε∞ of exact exchange, in one snapshot of PET-MAD's zero-point and 300 K vibrations. The channel's edges are HSE06's at r²SCAN's lattice, with the valence edge raised as spin–orbit coupling raises r²SCAN's. The code is our DFT code, but for the channel's lattice and spin–orbit shift and the glass's ε∞, which are VASP's.", "check_against_measurements": {"summary": "This method failed its check, against internal photoemission from one group on 12 channels and photoemission from seven groups on silicon. Between channels, a change in the insulator's conduction edge over the channel's valence edge was 0.68 eV off (root mean square), where 0.5 was allowed and predicting no change gives 0.70. A change of insulator was 0.69 eV off for electrons, against 0.64, and 0.87 for holes, against 0.92. Without silica, both were about twice as far off as predicting no change. Against internal photoemission, the conduction edges of insulators other than silica lay 0.5 eV too low on silicon, on average, and 0.5 eV too high on germanium. Barriers for holes were 0.7 eV too high on average, and Al₂O₃'s and HfO₂'s on silicon 0.9 to 2.3 eV too high. Nine of the alloy channels weren't compared, SiGe among them. The channel's gap, which the barrier for electrons subtracts, is unchecked, as are the density, the permittivity and the bonds.", "properties": {}}, "caveats": ["The potential feels no long-range field, and it sets where the ions near the interface end up, and so the interface's dipole. Melting eight pairs again in r²SCAN moved their mean barriers by up to 0.7 eV, and the standard errors leave that out.", "A stack has a gap if r²SCAN gives it over 0.3 eV at its one k-point. The others are averaged in, and the mean is unsound if they are the majority.", "By our own rule, a cell is partly crystallised if its cations' strongest Bragg peak is over half a perfect crystal's. Glassy ones have 0.15 to 0.4 of it, and some lie between.", "The hybrid's gaps of these glasses can miss those of real films by about 2 eV either way. Silica's is 9.9 eV against a measured 8.9 (Afanas'ev and Stesmans, 2000)."], "this_stack": {"electron_barrier_ev": -0.217, "hole_barrier_ev": 2.369, "r2scan_gap_at_one_k_point_ev": 1.473}, "mean_of_all_stacks": {"electron_barrier_ev": -0.328, "hole_barrier_ev": 2.48, "percent_with_a_gap": 90.0}, "partly_crystallised": false, "strongest_bragg_peak_of_the_cations": 0.196, "mean_atom_of_the_channel_faces": {"bonds_to_insulator_anions": 2.0, "bonds_to_insulator_cations": 0.0, "bonds_along_the_face": 0.0, "share_with_under_four_bonds": 0.0}, "largest_force_left_ev_angstrom": 0.324, "quench_ps": 13.8, "structure_from_learned_potential": {"lattice_angstrom": [[10.9, 0.0, 0.0], [0.0, 10.9, 0.0], [0.0, 0.0, 31.248]], "sites_fractional": [["Ga", 0.9574, 0.9534, 0.4453], ["Ga", 0.3028, 0.2919, 0.4399], ["Ga", 0.0142, 0.5357, 0.4396], ["Ga", 0.2278, 0.7394, 0.435], ["Ga", 0.5242, 0.0133, 0.4383], ["Ga", 0.7284, 0.2375, 0.4291], ["Ga", 0.5158, 0.5181, 0.4386], ["Ga", 0.7354, 0.7305, 0.4323], ["P", 0.1297, 0.3787, 0.4007], ["P", 0.3801, 0.1276, 0.3963], ["P", 0.1123, 0.8785, 0.3949], ["P", 0.3747, 0.6291, 0.3946], ["P", 0.6204, 0.3811, 0.3905], ["P", 0.8738, 0.1128, 0.396], ["P", 0.6253, 0.8759, 0.392], ["P", 0.8752, 0.6209, 0.3899], ["Ga", 0.0039, 0.2483, 0.3533], ["Ga", 0.247, 0.003, 0.3519], ["Ga", 0.9988, 0.751, 0.3487], ["Ga", 0.2491, 0.5006, 0.3513], ["Ga", 0.4991, 0.2488, 0.3487], ["Ga", 0.7505, 0.9993, 0.3485], ["Ga", 0.4974, 0.7512, 0.3497], ["Ga", 0.7508, 0.4979, 0.3477], ["P", 0.125, 0.125, 0.3052], ["P", 0.375, 0.375, 0.3052], ["P", 0.125, 0.625, 0.3052], ["P", 0.375, 0.875, 0.3052], ["P", 0.625, 0.125, 0.3052], ["P", 0.875, 0.375, 0.3052], ["P", 0.625, 0.625, 0.3052], ["P", 0.875, 0.875, 0.3052], ["Ga", 0.0, 0.0, 0.2616], ["Ga", 0.25, 0.25, 0.2616], ["Ga", 0.0, 0.5, 0.2616], ["Ga", 0.25, 0.75, 0.2616], ["Ga", 0.5, 0.0, 0.2616], ["Ga", 0.75, 0.25, 0.2616], ["Ga", 0.5, 0.5, 0.2616], ["Ga", 0.75, 0.75, 0.2616], ["P", 0.125, 0.375, 0.218], ["P", 0.375, 0.125, 0.218], ["P", 0.125, 0.875, 0.218], ["P", 0.375, 0.625, 0.218], ["P", 0.625, 0.375, 0.218], ["P", 0.875, 0.125, 0.218], ["P", 0.625, 0.875, 0.218], ["P", 0.875, 0.625, 0.218], ["Ga", 0.0, 0.25, 0.1744], ["Ga", 0.25, 0.0, 0.1744], ["Ga", 0.0, 0.75, 0.1744], ["Ga", 0.25, 0.5, 0.1744], ["Ga", 0.5, 0.25, 0.1744], ["Ga", 0.75, 0.0, 0.1744], ["Ga", 0.5, 0.75, 0.1744], ["Ga", 0.75, 0.5, 0.1744], ["P", 0.125, 0.125, 0.1308], ["P", 0.375, 0.375, 0.1308], ["P", 0.125, 0.625, 0.1308], ["P", 0.375, 0.875, 0.1308], ["P", 0.625, 0.125, 0.1308], ["P", 0.875, 0.375, 0.1308], ["P", 0.625, 0.625, 0.1308], ["P", 0.875, 0.875, 0.1308], ["Ga", 0.0016, 0.9964, 0.0864], ["Ga", 0.2582, 0.2442, 0.0856], ["Ga", 0.9998, 0.4955, 0.0852], ["Ga", 0.2547, 0.7439, 0.088], ["Ga", 0.4959, 0.0059, 0.085], ["Ga", 0.7528, 0.2517, 0.0867], ["Ga", 0.4949, 0.5027, 0.0867], ["Ga", 0.7471, 0.7583, 0.0855], ["P", 0.1316, 0.3615, 0.0429], ["P", 0.3787, 0.1264, 0.0348], ["P", 0.1331, 0.8672, 0.0457], ["P", 0.371, 0.6228, 0.0403], ["P", 0.622, 0.3782, 0.0452], ["P", 0.8826, 0.1288, 0.0427], ["P", 0.6199, 0.8885, 0.0401], ["P", 0.8736, 0.6312, 0.0433], ["Ga", 0.0385, 0.2145, 0.9964], ["Ga", 0.2513, 0.9783, 0.9955], ["Ga", 0.0299, 0.7246, 0.002], ["Ga", 0.2355, 0.4998, 0.9977], ["Ga", 0.5188, 0.2603, 0.9929], ["Ga", 0.7346, 0.0357, 0.9998], ["Ga", 0.4858, 0.7654, 0.9976], ["Ga", 0.7184, 0.5306, 0.0052], ["O", 0.5586, 0.2829, 0.5559], ["O", 0.4494, 0.7671, 0.5581], ["O", 0.8231, 0.714, 0.7832], ["O", 0.4759, 0.7314, 0.831], ["In", 0.058, 0.4648, 0.9245], ["In", 0.5236, 0.6887, 0.6911], ["In", 0.665, 0.6258, 0.9179], ["O", 0.9797, 0.9417, 0.7241], ["Ta", 0.2177, 0.9747, 0.8358], ["Ta", 0.2168, 0.0733, 0.6184], ["In", 0.4762, 0.4663, 0.7552], ["O", 0.566, 0.5512, 0.5947], ["In", 0.3786, 0.6205, 0.5955], ["Ta", 0.6345, 0.7296, 0.8051], ["In", 0.7094, 0.927, 0.8903], ["O", 0.5412, 0.9937, 0.5826], ["O", 0.7492, 0.0802, 0.7465], ["Ta", 0.2021, 0.8225, 0.5369], ["O", 0.4749, 0.3169, 0.8623], ["O", 0.1484, 0.5424, 0.6353], ["In", 0.3831, 0.3244, 0.5349], ["O", 0.2254, 0.0843, 0.7266], ["O", 0.1799, 0.9476, 0.6574], ["In", 0.0321, 0.1178, 0.742], ["In", 0.3514, 0.2236, 0.7079], ["Ta", 0.9143, 0.6284, 0.8316], ["O", 0.6626, 0.1759, 0.9712], ["O", 0.7361, 0.9822, 0.5325], ["O", 0.3582, 0.3221, 0.7653], ["O", 0.3646, 0.8648, 0.9677], ["O", 0.8535, 0.7799, 0.6842], ["O", 0.7483, 0.6665, 0.8574], ["O", 0.0692, 0.05, 0.8067], ["In", 0.925, 0.2021, 0.6223], ["O", 0.7636, 0.4819, 0.951], ["O", 0.2748, 0.1445, 0.8296], ["Ta", 0.9875, 0.1493, 0.8531], ["O", 0.9025, 0.137, 0.6866], ["O", 0.2287, 0.8027, 0.8586], ["O", 0.8959, 0.8873, 0.8802], ["Ta", 0.2509, 0.9111, 0.715], ["In", 0.2638, 0.6906, 0.807], ["O", 0.2564, 0.8938, 0.7801], ["O", 0.2375, 0.421, 0.9426], ["Ta", 0.3873, 0.456, 0.9043], ["In", 0.7883, 0.2886, 0.9353], ["O", 0.5116, 0.933, 0.49], ["In", 0.397, 0.7986, 0.898], ["O", 0.4136, 0.4035, 0.4695], ["O", 0.6078, 0.6479, 0.9823], ["O", 0.007, 0.376, 0.6141], ["O", 0.027, 0.8271, 0.5368], ["O", 0.7832, 0.3033, 0.4807], ["In", 0.6607, 0.3834, 0.6029], ["O", 0.3184, 0.4412, 0.5834], ["O", 0.3172, 0.5861, 0.7558], ["O", 0.0417, 0.3382, 0.5198], ["O", 0.8843, 0.9693, 0.621], ["O", 0.2822, 0.2121, 0.4921], ["Ta", 0.1901, 0.3675, 0.6219], ["Ta", 0.6777, 0.0796, 0.8019], ["In", 0.9143, 0.9797, 0.553], ["O", 0.2824, 0.4667, 0.8531], ["O", 0.3659, 0.9788, 0.8743], ["O", 0.0476, 0.0958, 0.5806], ["O", 0.8549, 0.8185, 0.4667], ["O", 0.8083, 0.96, 0.9538], ["O", 0.6102, 0.5261, 0.8003], ["O", 0.8864, 0.6812, 0.5926], ["O", 0.2771, 0.3779, 0.6745], ["O", 0.6446, 0.0932, 0.8683], ["O", 0.8314, 0.2298, 0.5598], ["In", 0.9367, 0.4191, 0.7483], ["O", 0.7831, 0.4798, 0.5605], ["O", 0.0753, 0.2955, 0.7608], ["Ta", 0.7065, 0.657, 0.605], ["O", 0.2447, 0.2308, 0.5787], ["O", 0.9877, 0.5868, 0.8838], ["O", 0.5428, 0.2198, 0.7038], ["O", 0.9071, 0.1347, 0.9079], ["O", 0.2672, 0.8348, 0.4826], ["In", 0.6724, 0.159, 0.5256], ["O", 0.7607, 0.3587, 0.8752], ["Ta", 0.8484, 0.9488, 0.6779], ["O", 0.2483, 0.9641, 0.5687], ["Ta", 0.7107, 0.2027, 0.7014], ["O", 0.5865, 0.806, 0.9155], ["O", 0.9689, 0.323, 0.9569], ["O", 0.1341, 0.2036, 0.6488], ["Ta", 0.8765, 0.3771, 0.5236], ["O", 0.1013, 0.5887, 0.9783], ["O", 0.684, 0.8982, 0.819], ["In", 0.457, 0.1316, 0.8522], ["O", 0.7828, 0.3385, 0.7256], ["O", 0.065, 0.2999, 0.8563], ["O", 0.1604, 0.7616, 0.7155], ["O", 0.5871, 0.7453, 0.7493], ["O", 0.1006, 0.0173, 0.8835], ["O", 0.0001, 0.0439, 0.4935], ["In", 0.8868, 0.6962, 0.5225], ["O", 0.3595, 0.6724, 0.6579], ["In", 0.9564, 0.5573, 0.6402], ["Ta", 0.5721, 0.8737, 0.5411], ["O", 0.3707, 0.1067, 0.6456], ["O", 0.7033, 0.7454, 0.5483], ["O", 0.1062, 0.0684, 0.9717], ["O", 0.6196, 0.774, 0.6382], ["O", 0.5383, 0.5042, 0.6972], ["O", 0.8916, 0.4772, 0.8082], ["O", 0.0593, 0.6823, 0.7991], ["O", 0.8502, 0.1493, 0.8199], ["O", 0.3755, 0.619, 0.9218], ["O", 0.9116, 0.531, 0.4899], ["In", 0.5175, 0.975, 0.6471], ["O", 0.2223, 0.6759, 0.562], ["O", 0.0059, 0.5582, 0.7087], ["O", 0.5137, 0.0662, 0.7909], ["O", 0.6184, 0.1411, 0.4607], ["O", 0.0276, 0.8221, 0.9542], ["O", 0.6422, 0.2636, 0.8015], ["In", 0.2253, 0.5829, 0.6959], ["O", 0.4127, 0.8916, 0.6972], ["O", 0.7641, 0.5338, 0.6438], ["O", 0.5527, 0.5104, 0.8843], ["O", 0.6838, 0.0146, 0.6744], ["O", 0.4633, 0.3558, 0.9494], ["O", 0.7346, 0.2499, 0.6409], ["In", 0.9702, 0.7436, 0.7391], ["Ta", 0.6277, 0.3914, 0.8414], ["In", 0.2178, 0.3248, 0.8116], ["O", 0.1208, 0.641, 0.463], ["Ta", 0.974, 0.9606, 0.9269], ["In", 0.1221, 0.1687, 0.5228], ["O", 0.6289, 0.6262, 0.4602]]}, "structure_after_r2scan": {"lattice_angstrom": [[10.9, 0.0, 0.0], [0.0, 10.9, 0.0], [0.0, 0.0, 31.248]], "sites_fractional": [["Ga", 0.9608, 0.9601, 0.4434], ["Ga", 0.3051, 0.2937, 0.4408], ["Ga", 0.0115, 0.5269, 0.4367], ["Ga", 0.2274, 0.7396, 0.4344], ["Ga", 0.5264, 0.02, 0.4437], ["Ga", 0.7261, 0.2348, 0.4313], ["Ga", 0.5167, 0.5154, 0.4378], ["Ga", 0.7431, 0.7311, 0.4375], ["P", 0.1316, 0.3761, 0.4002], ["P", 0.3828, 0.1283, 0.3978], ["P", 0.1141, 0.8799, 0.3944], ["P", 0.3729, 0.6274, 0.3948], ["P", 0.6208, 0.3776, 0.3905], ["P", 0.8702, 0.113, 0.3957], ["P", 0.6262, 0.8773, 0.397], ["P", 0.8741, 0.6232, 0.39], ["Ga", 0.0015, 0.2471, 0.3529], ["Ga", 0.2495, 0.0037, 0.3519], ["Ga", 0.9992, 0.7514, 0.3486], ["Ga", 0.2493, 0.5004, 0.3507], ["Ga", 0.4991, 0.2479, 0.3487], ["Ga", 0.747, 0.9967, 0.3493], ["Ga", 0.4993, 0.7531, 0.3512], ["Ga", 0.75, 0.498, 0.3479], ["P", 0.125, 0.125, 0.3052], ["P", 0.375, 0.375, 0.3052], ["P", 0.125, 0.625, 0.3052], ["P", 0.375, 0.875, 0.3052], ["P", 0.625, 0.125, 0.3052], ["P", 0.875, 0.375, 0.3052], ["P", 0.625, 0.625, 0.3052], ["P", 0.875, 0.875, 0.3052], ["Ga", 0.0, 0.0, 0.2616], ["Ga", 0.25, 0.25, 0.2616], ["Ga", 0.0, 0.5, 0.2616], ["Ga", 0.25, 0.75, 0.2616], ["Ga", 0.5, 0.0, 0.2616], ["Ga", 0.75, 0.25, 0.2616], ["Ga", 0.5, 0.5, 0.2616], ["Ga", 0.75, 0.75, 0.2616], ["P", 0.125, 0.375, 0.218], ["P", 0.375, 0.125, 0.218], ["P", 0.125, 0.875, 0.218], ["P", 0.375, 0.625, 0.218], ["P", 0.625, 0.375, 0.218], ["P", 0.875, 0.125, 0.218], ["P", 0.625, 0.875, 0.218], ["P", 0.875, 0.625, 0.218], ["Ga", 0.0, 0.25, 0.1744], ["Ga", 0.25, 0.0, 0.1744], ["Ga", 0.0, 0.75, 0.1744], ["Ga", 0.25, 0.5, 0.1744], ["Ga", 0.5, 0.25, 0.1744], ["Ga", 0.75, 0.0, 0.1744], ["Ga", 0.5, 0.75, 0.1744], ["Ga", 0.75, 0.5, 0.1744], ["P", 0.125, 0.125, 0.1308], ["P", 0.375, 0.375, 0.1308], ["P", 0.125, 0.625, 0.1308], ["P", 0.375, 0.875, 0.1308], ["P", 0.625, 0.125, 0.1308], ["P", 0.875, 0.375, 0.1308], ["P", 0.625, 0.625, 0.1308], ["P", 0.875, 0.875, 0.1308], ["Ga", 0.0006, 0.9976, 0.0868], ["Ga", 0.2579, 0.2441, 0.0855], ["Ga", 0.9997, 0.4953, 0.085], ["Ga", 0.2548, 0.7437, 0.088], ["Ga", 0.4962, 0.0052, 0.0848], ["Ga", 0.7525, 0.2516, 0.0861], ["Ga", 0.4967, 0.5011, 0.0865], ["Ga", 0.747, 0.7567, 0.0857], ["P", 0.1303, 0.3599, 0.0421], ["P", 0.3788, 0.1266, 0.0342], ["P", 0.1328, 0.8693, 0.0462], ["P", 0.3704, 0.6199, 0.0399], ["P", 0.6234, 0.3789, 0.0433], ["P", 0.8803, 0.1262, 0.0417], ["P", 0.6208, 0.8866, 0.0398], ["P", 0.8718, 0.63, 0.0424], ["Ga", 0.0363, 0.211, 0.996], ["Ga", 0.2493, 0.9796, 0.9957], ["Ga", 0.0274, 0.7294, 0.0034], ["Ga", 0.2354, 0.4969, 0.9966], ["Ga", 0.5173, 0.2606, 0.9918], ["Ga", 0.7324, 0.0332, 0.9978], ["Ga", 0.4875, 0.7604, 0.9986], ["Ga", 0.718, 0.5318, 0.0022], ["O", 0.5453, 0.2879, 0.5647], ["O", 0.4201, 0.8039, 0.5625], ["O", 0.8341, 0.6987, 0.7788], ["O", 0.4799, 0.7059, 0.8183], ["In", 0.0411, 0.4763, 0.9302], ["In", 0.5909, 0.6477, 0.6719], ["In", 0.6578, 0.6143, 0.913], ["O", 0.9844, 0.9287, 0.7192], ["Ta", 0.2152, 0.9602, 0.8307], ["Ta", 0.2057, 0.0848, 0.616], ["In", 0.486, 0.4694, 0.745], ["O", 0.553, 0.5523, 0.5886], ["In", 0.3722, 0.6297, 0.5944], ["Ta", 0.6381, 0.705, 0.7967], ["In", 0.707, 0.9104, 0.8874], ["O", 0.5496, 0.0163, 0.5876], ["O", 0.7557, 0.0698, 0.7455], ["Ta", 0.2477, 0.839, 0.5367], ["O", 0.4577, 0.3043, 0.8611], ["O", 0.1464, 0.5611, 0.635], ["In", 0.3794, 0.3339, 0.5363], ["O", 0.2212, 0.0853, 0.7227], ["O", 0.1797, 0.9511, 0.6528], ["In", 0.0308, 0.1056, 0.7389], ["In", 0.3493, 0.2253, 0.7035], ["Ta", 0.9168, 0.6129, 0.8284], ["O", 0.6597, 0.1746, 0.9699], ["O", 0.7335, 0.9828, 0.5363], ["O", 0.3717, 0.3171, 0.7607], ["O", 0.3641, 0.8619, 0.9683], ["O", 0.882, 0.7541, 0.6765], ["O", 0.7421, 0.6496, 0.8504], ["O", 0.0615, 0.0326, 0.8037], ["In", 0.9212, 0.2184, 0.6184], ["O", 0.7649, 0.4805, 0.9479], ["O", 0.2727, 0.1296, 0.8224], ["Ta", 0.9852, 0.1363, 0.8497], ["O", 0.9005, 0.1198, 0.68], ["O", 0.2366, 0.7893, 0.8544], ["O", 0.8926, 0.8833, 0.878], ["Ta", 0.2513, 0.9128, 0.7113], ["In", 0.2739, 0.6482, 0.8114], ["O", 0.2525, 0.8942, 0.7755], ["O", 0.2266, 0.4233, 0.9398], ["Ta", 0.378, 0.4492, 0.9023], ["In", 0.788, 0.2825, 0.9334], ["O", 0.5061, 0.9512, 0.4982], ["In", 0.3841, 0.8008, 0.9015], ["O", 0.4123, 0.4073, 0.4699], ["O", 0.6066, 0.646, 0.9786], ["O", 0.9966, 0.3968, 0.6153], ["O", 0.0664, 0.8525, 0.5348], ["O", 0.7921, 0.3173, 0.4766], ["In", 0.6236, 0.3929, 0.6193], ["O", 0.3047, 0.4544, 0.5817], ["O", 0.3217, 0.5695, 0.7531], ["O", 0.0382, 0.3462, 0.5238], ["O", 0.899, 0.9378, 0.6137], ["O", 0.2809, 0.2182, 0.493], ["Ta", 0.1789, 0.3813, 0.6208], ["Ta", 0.6742, 0.0569, 0.7992], ["In", 0.9204, 0.9768, 0.5476], ["O", 0.2801, 0.4684, 0.8465], ["O", 0.3594, 0.9719, 0.8717], ["O", 0.0397, 0.1027, 0.5803], ["O", 0.8738, 0.821, 0.4683], ["O", 0.8028, 0.957, 0.9512], ["O", 0.6136, 0.4996, 0.7948], ["O", 0.8947, 0.6695, 0.5767], ["O", 0.2735, 0.3861, 0.6722], ["O", 0.6357, 0.0703, 0.8645], ["O", 0.8316, 0.2272, 0.556], ["In", 0.9377, 0.4098, 0.7457], ["O", 0.7606, 0.4712, 0.5589], ["O", 0.0759, 0.2839, 0.7561], ["Ta", 0.7163, 0.6405, 0.5811], ["O", 0.2339, 0.2474, 0.5787], ["O", 0.9777, 0.5836, 0.8836], ["O", 0.5478, 0.1751, 0.6957], ["O", 0.9113, 0.1324, 0.9068], ["O", 0.2841, 0.8341, 0.4793], ["In", 0.6584, 0.1612, 0.5355], ["O", 0.7473, 0.3459, 0.8733], ["Ta", 0.8626, 0.9263, 0.6694], ["O", 0.2537, 0.0007, 0.5636], ["Ta", 0.7231, 0.1823, 0.6986], ["O", 0.5778, 0.7921, 0.9086], ["O", 0.9634, 0.3221, 0.958], ["O", 0.1205, 0.2169, 0.6469], ["Ta", 0.8711, 0.3813, 0.523], ["O", 0.1012, 0.5924, 0.9805], ["O", 0.6828, 0.8759, 0.8111], ["In", 0.4527, 0.1192, 0.8462], ["O", 0.7833, 0.3212, 0.7241], ["O", 0.0698, 0.2815, 0.848], ["O", 0.1681, 0.7568, 0.7102], ["O", 0.6012, 0.6844, 0.738], ["O", 0.0972, 0.0046, 0.8807], ["O", 0.9954, 0.0583, 0.4905], ["In", 0.9805, 0.695, 0.5133], ["O", 0.3977, 0.6624, 0.6585], ["In", 0.9484, 0.5826, 0.6417], ["Ta", 0.5743, 0.8878, 0.5472], ["O", 0.3578, 0.1285, 0.6431], ["O", 0.6707, 0.7431, 0.5346], ["O", 0.1047, 0.0657, 0.9706], ["O", 0.6478, 0.7634, 0.6196], ["O", 0.5503, 0.4555, 0.6827], ["O", 0.8968, 0.4592, 0.8073], ["O", 0.0677, 0.6622, 0.7985], ["O", 0.8424, 0.1339, 0.8196], ["O", 0.3695, 0.6135, 0.9179], ["O", 0.9141, 0.5309, 0.4881], ["In", 0.517, 0.0153, 0.6522], ["O", 0.2195, 0.6831, 0.5568], ["O", 0.0032, 0.549, 0.7085], ["O", 0.5113, 0.0446, 0.7861], ["O", 0.6207, 0.1467, 0.4672], ["O", 0.0216, 0.8207, 0.9543], ["O", 0.63, 0.2406, 0.802], ["In", 0.2463, 0.5878, 0.6921], ["O", 0.4104, 0.9094, 0.6942], ["O", 0.7525, 0.5494, 0.6398], ["O", 0.5426, 0.4992, 0.8803], ["O", 0.6993, 0.986, 0.6717], ["O", 0.4552, 0.358, 0.9489], ["O", 0.7332, 0.2446, 0.6387], ["In", 0.9862, 0.7314, 0.7373], ["Ta", 0.6149, 0.3736, 0.8389], ["In", 0.222, 0.3131, 0.8052], ["O", 0.1114, 0.6439, 0.4624], ["Ta", 0.9709, 0.9577, 0.9252], ["In", 0.1191, 0.1758, 0.5224], ["O", 0.6306, 0.621, 0.4582]]}, "definitions": "The barrier for holes is the channel's valence edge less the insulator's, and that for electrons is the insulator's conduction edge less the channel's. By our own rule, the glass's valence edge passes over one filled level for every 20 anions, which in oxides usually puts it 0.2 to 0.7 eV under the highest, and with nitrogen can put it further. Its conduction edge passes over up to as many empty levels that are spread over fewer than ten atoms.", "run_times": ["r²SCAN and HSE06 on the channel's crystal in our DFT code (8 atoms): 15 s on 16 vCPUs (AMD EPYC).", "melt, quench and vibrations of the glass with PET-MAD, 6 runs (110 atoms): 919 to 1,064 s each on 4 vCPUs (Intel Xeon).", "r²SCAN relaxation of the glass in our DFT code, 6 runs (110 atoms): 269 to 684 s each on 16 vCPUs (AMD EPYC, Intel Xeon).", "levels of the glass in our DFT code, once with HSE06 and twice with dielectric-dependent PBE0, 6 runs (110 atoms): 486 to 1,222 s each on 16 vCPUs (Intel Xeon).", "melt and quench of the insulator on the channel with PET-MAD, 10 runs (222 atoms): 663 to 2,056 s each on 16 vCPUs (AMD EPYC, Intel Xeon).", "r²SCAN relaxation of the stack in our DFT code, 10 runs (222 atoms): 133 to 417 s each on 16 vCPUs (AMD EPYC, Intel Xeon)."]}